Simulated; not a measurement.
{"molecule": "Mo(NtBu)(NH2)", "what": "The cross section and rate for the ionisation of amido(tert-butylimido)molybdenum by electrons, with its polarisability, in the gas", "formula": "C4H11MoN2", "ligands": {"NtBu": "tert-butylimido", "NH2": "amido"}, "about": "Each species is calculated as one molecule in vacuum, in its lowest form found. Molecules are chosen to fill series, and some have never been made.", "series": ["The ions of Mo(NtBu)X, in the gas", "The ions of Mo(NtBu)ₙ(NH2), in the gas", "The ions of Mo(NtBu)(NH2)ₙ, in the gas"], "method": {"structure": "The lowest form found of the neutral, a quartet, from starts that the learned potential OrbMol-v2 proposed. It was relaxed in ωB97X-D3(BJ), in PySCF.", "cross_section": "The binary-encounter-Bethe (BEB) model of Kim and Rudd (Phys. Rev. A 50, 3954), a formula with no fitted constant, on the binding and kinetic energies of Hartree–Fock orbitals from PySCF 2.15.1. Those are in def2-TZVP. The level with the largest share (99%) of the orbital that ωB97X-D3(BJ)'s ion lacks is moved to ωB97M-V's vertical ionisation energy, as is any that lies above that, and the others keep Hartree–Fock's energies, which are often too deep. The rates depend strongly on those levels, so they're rougher than the peak. It's the total over all the ions that a collision gives, but leaves out excitation followed by autoionisation. Orbitals of like energies are listed together. Atoms beyond Ne have that basis uncontracted, and SBKJC core potentials, after Huo and Kim (Chem. Phys. Lett. 319, 576). Ionisation from those cores is left out.", "on_G₀W₀'s_levels": "The same sum, on ωB97X-D3(BJ)'s orbitals in that basis, with their binding energies from PySCF's G₀W₀ (density-fitted, by analytic continuation), and with no level moved. Each estimates a band of the photoelectron spectrum, without spin–orbit coupling, though beyond about 20 eV a real band often breaks up into satellites. Levels that DFT puts deeper than 40 eV only keep DFT's energies, and are marked so. A level's make-up is Löwdin's, in the free atoms' orbitals. Each spin has levels of its own, which only roughly stand for the ion's multiplets.", "dipole_and_polarisability": "ωB97M-V without its VV10 term, in PySCF, with all electrons in x2c-TZVPPall and diffuse functions. The polarisability is the electronic part alone, from the dipole in small static fields."}, "checks_against_measurements": ["On 1 measured peak cross section of a transition metal's compound, BEB on Hartree–Fock's levels is off by 0.30 Å² (2.0%), but that is too few to judge. BEB on G₀W₀'s levels is off by 9.7%.", "The rates, and the cross sections away from the peak, aren't checked.", "On 23 measured first photoelectron bands of transition metals' compounds (mostly closed shells), G₀W₀ is off by a mean of 0.25 eV (2.6%) and at most 0.7 eV, which passes the limit of 5% that was set beforehand. Their deeper levels aren't checked.", "On 16 measured polarisabilities (of hydrides, halides, three metallocenes and OsO4), ωB97M-V is off by a mean of 0.31 Å³ (3.6%), which passes the limit of 6% that was set beforehand, as do its trends. It had no case like this one, so this counts as unchecked."], "doubts": ["Some of these results are doubtful; see the notes after them."], "vertical_ionisation_energy_eV": {"ωB97M-V": 7.21, "PBE0-D3(BJ)": 7.28, "r²SCAN-D4": 7.38, "B2GP-PLYP-D3(BJ)": 7.33, "CCSD(T)": 7.37}, "Hartree–Fock_orbitals_[binding_eV,kinetic_eV,electrons]": [[8.2, 28.6, 1, "moved to the ionisation energy"], [8.4, 40.4, 1], [9.3, 42.7, 1], [10.4, 39.8, 1], [10.9, 49.9, 2], [11.4, 43.2, 3], [12.9, 37.7, 1], [13.0, 33.5, 1], [13.1, 42.3, 2], [13.5, 35.2, 2], [14.0, 28.4, 2], [14.6, 38.7, 2], [14.9, 27.5, 4], [16.4, 26.6, 2], [16.6, 32.3, 3], [16.7, 28.2, 1], [17.1, 33.3, 2], [19.9, 42.1, 2], [25.4, 34.8, 4], [25.7, 47.5, 1], [27.3, 47.3, 1], [29.3, 49.8, 2], [30.9, 39.9, 1], [32.1, 46.9, 1], [46.6, 51.3, 2], [48.9, 48.8, 1], [53.0, 49.4, 3], [79.3, 33.1, 1], [83.7, 32.5, 1], [305.5, 435.9, 8], [422.5, 601.9, 4]], "BEB_cross_section_Å²": {"8 eV": 0.122, "10 eV": 0.624, "12 eV": 1.44, "15 eV": 3.34, "20 eV": 7.65, "30 eV": 13.8, "50 eV": 18.9, "70 eV": 20.0, "100 eV": 19.6, "200 eV": 15.6, "500 eV": 9.23, "1000 eV": 5.6}, "its_peak": {"eV": 75, "Å²": 20.1}, "BEB_rate_coefficient_for_Maxwellian_electrons_m³_per_s": {"kT = 2 eV": {"value": 8.6e-16, "with_the_methods'_highest_and_lowest_ionisation_energies": [8.1e-16, 8.6e-16]}, "kT = 3 eV": {"value": 5.3e-15, "with_the_methods'_highest_and_lowest_ionisation_energies": [5.2e-15, 5.3e-15]}, "kT = 5 eV": {"value": 3e-14, "with_the_methods'_highest_and_lowest_ionisation_energies": [2.9e-14, 3e-14]}, "kT = 10 eV": {"value": 1.4e-13, "with_the_methods'_highest_and_lowest_ionisation_energies": [1.4e-13, 1.4e-13]}}, "on_G₀W₀'s_levels": {"G₀W₀_levels_[binding_eV,kinetic_eV,electrons,make-up]": [[7.5, 29.1, 1, "48% Mo 5s, 39% Mo 4d"], [7.7, 47.8, 1, "51% Mo 4d, 43% N 2p"], [8.1, 50.9, 1, "83% Mo 4d"], [9.0, 42.2, 1, "83% N 2p"], [9.4, 45.1, 1, "60% N 2p"], [9.4, 45.6, 1, "50% Mo 4d, 42% N 2p"], [9.6, 45.5, 1, "45% N 2p, 34% Mo 4d"], [10.0, 41.2, 1, "59% N 2p, 26% Mo 4d"], [10.4, 41.0, 1, "50% N 2p, 34% Mo 4d"], [11.8, 42.3, 2, "42% C 2p, 30% N 2p"], [12.1, 35.1, 3, "57% C 2p, 26% H 1s"], [12.2, 39.9, 1, "44% C 2p, 23% H 1s"], [13.1, 29.1, 2, "57% C 2p, 41% H 1s"], [13.3, 39.4, 2, "41% N 2p, 22% C 2p"], [13.8, 28.2, 4, "55% C 2p, 33% H 1s"], [15.1, 27.6, 4, "65% C 2p, 24% H 1s"], [15.3, 34.6, 1, "34% C 2p, 31% N 2p"], [15.4, 35.1, 1, "35% N 2p, 30% C 2p"], [15.9, 34.7, 2, "50% N 2p, 27% H 1s"], [17.5, 42.8, 2, "28% C 2p, 22% H 1s"], [22.2, 35.6, 4, "47% C 2s, 32% H 1s"], [22.6, 48.6, 2, "33% N 2s, 24% C 2s"], [25.5, 50.8, 2, "61% N 2s, 30% H 1s"], [26.5, 42.8, 2, "47% C 2s, 22% N 2s"], [43.4, 50.9, 2, "99% Mo 4p", "DFT's"], [45.0, 49.0, 1, "94% Mo 4p", "DFT's"], [46.0, 49.9, 3, "98% Mo 4p", "DFT's"], [71.2, 33.2, 1, "97% Mo 4s", "DFT's"], [72.9, 33.0, 1, "97% Mo 4s", "DFT's"], [279.5, 435.5, 8, "99% C 1s", "DFT's"], [391.4, 601.4, 4, "100% N 1s", "DFT's"]], "BEB_cross_section_Å²": {"8 eV": 0.0989, "10 eV": 0.901, "12 eV": 2.22, "15 eV": 5.0, "20 eV": 10.2, "30 eV": 17.2, "50 eV": 22.5, "70 eV": 23.5, "100 eV": 22.7, "200 eV": 17.9, "500 eV": 10.4, "1000 eV": 6.32}, "its_peak": {"eV": 70, "Å²": 23.5}, "BEB_rate_coefficient_for_Maxwellian_electrons_m³_per_s": {"kT = 2 eV": 1.2e-15, "kT = 3 eV": 7.6e-15, "kT = 5 eV": 4e-14, "kT = 10 eV": 1.8e-13}, "agreement": "Its first level, at 7.49 eV, is 4% above ωB97M-V's vertical ionisation energy. Its peak is 17% above that on Hartree–Fock's levels, and its rate at kT = 3 eV is 42% above theirs."}, "in_ωB97M-V": {"dipole_moment_D": 0.85, "mean_polarisability_Å³": 18.3}, "atoms_in_ωB97X-D3(BJ)_Å": "Mo 0.000 0.000 0.000; C 1.819 2.568 -2.417; C 0.353 2.189 -2.168; C -0.360 3.296 -1.380; C -0.366 1.929 -3.499; N 0.330 0.961 -1.396; H 2.340 2.737 -1.462; H 1.886 3.488 -3.021; H 2.339 1.759 -2.953; H -0.360 4.243 -1.944; H 0.144 3.466 -0.416; H -1.405 3.011 -1.180; H -1.412 1.637 -3.318; H 0.128 1.113 -4.048; H -0.357 2.833 -4.129; N -0.750 0.106 1.842; H -1.129 0.908 2.328; H -0.809 -0.695 2.463", "notes_on_the_results": {"doubts": ["In the reference determinant of B2GP-PLYP-D3(BJ), Mo(NtBu)(NH2)⁺ at the neutral's structure is a mixture of spins (⟨S²⟩ is 2.24, against 2.00 for a pure triplet), which makes B2GP-PLYP-D3(BJ) less sure."]}, "run_times": ["ωB97X-D3(BJ) relaxations of a neutral species, with its vibrations, and its single points in four functionals and with spin–orbit coupling, and its ions at that structure, its Hartree–Fock orbitals and its dipole in small fields, in PySCF (18 atoms): 2,391 s on 8 vCPUs (AMD EPYC).", "ωB97X-D3(BJ) single points of a neutral and its cation, with the neutral's Hartree–Fock orbitals and G0W0 levels, in PySCF (18 atoms): 163 s on 8 vCPUs (Intel Xeon)."]}